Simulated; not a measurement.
{"formula": "PbTe", "space_group": "Fm-3m", "property": "the optical frequencies, with the atoms that move in each", "method": {"name": "lattice dynamics at Γ, starting from the crystal as relaxed in revPBE+D3", "program": "our DFT code", "run_in": "revPBE+D3", "as_run": ["Our DFT code calculated the vibrations at Γ by perturbation theory in revPBE+D3, for the relaxed crystal."], "in_general": "The harmonic frequencies at the zone centre of the primitive cell are calculated in the ground state's own method and magnetic order, for a metal or an insulator. They leave out the longitudinal shift, anharmonicity and the rest of the zone, so they can't show that a crystal is stable. Against 15 or more crystals' measurements, r²SCAN's and HSE06's highest frequency was typically 2 or 3% off, more if soft. Our DFT code gives the force constants, or VASP the forces on displaced atoms, from which our own scripts take them. The scripts impose the crystal's symmetry and the acoustic sum rule, and find the modes."}, "notes": ["Our DFT code calculated the vibrations at Γ by perturbation theory in revPBE+D3, for the relaxed crystal."], "structure": {"cell": {"a": 6.44}, "sites": [["Pb", "4a", 0, 0, 0], ["Te", "4b", 0.5, 0.5, 0.5]], "relaxed_in": "revPBE+D3", "starting_structure": "a measured one from the Crystallography Open Database"}, "values": {"lowest_optical_vibration_at_Γ_in_cm⁻¹": 54, "highest_vibration_at_Γ_without_the_longitudinal_shift_in_cm⁻¹": 54}, "notes_on_the_results": {"notes": ["Optical vibrations at Γ in cm⁻¹: 54 (×3). Its kinetic energy is 62% Te and 38% Pb. In a polar crystal these are the transverse frequencies.", "Each element's frequency in cm⁻¹, if one of its atoms moved in every primitive cell, all in step, with the other atoms held, as a root mean square over sites and directions: Pb 33 and Te 42. The root mean square of all the frequencies at Γ, with the three acoustic ones as zero, is 38 cm⁻¹."]}, "run_times": {"this_calculation": ["Our DFT code, revPBE+D3 DFPT Γ-point phonons with their ground state, 2 runs (2 atoms): 16 s (13×13×13 k-mesh) and 21 s (8×8×8 k-mesh) on 4 vCPUs (Intel Xeon)."]}}